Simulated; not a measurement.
{"material": "amorphous Ti₆₉Nb₁₉Bi₁₂ oxide", "nominal_atomic_percent": {"Bi": 3.95, "Nb": 6.26, "O": 67.05, "Ti": 22.73}, "how_its_cells_were_made": "The learned potential PET-MAD-S 1.6 cooled 6 melts of about 99 atoms (starting temperature 2900 to 3300 K) at 64 to 73 K/ps, with its pressure corrected to DFT's, to 45% of their starting temperature, and then to 300 K in a few ps. VASP, in r²SCAN+rVV10 without spin, then relaxed each glass's atoms and volume at 0 K. Springs kept the hot anions from pairing. So fast a quench leaves more disorder than a real glass has, and the composition may really crystallise or unmix.", "cell": "Number 6 of 6. One cell's values scatter about the glass's.", "atoms_in_the_cell": {"Bi": 4, "Nb": 6, "O": 67, "Ti": 23}, "structure": {"method": "A learned potential's quench, last relaxed in r²SCAN+rVV10 by our DFT code.", "cubic_cell_side_angstrom": 10.603, "positions_angstrom": {"Bi": [[6.14, 5.57, 3.14], [0.8, 9.44, 3.81], [6.44, 2.93, 9.33], [0.84, 2.95, 4.75]], "Nb": [[3.42, 0.66, 8.09], [6.67, 9.98, 6.7], [1.42, 4.3, 1.65], [4.7, 9.02, 3.47], [3.46, 4.45, 8.96], [8.18, 4.69, 6.15]], "O": [[5.63, 9.97, 4.95], [3.97, 7.89, 5.37], [9.1, 1.69, 9.69], [5.25, 3.48, 2.36], [6.45, 4.19, 5.69], [7.46, 10.16, 10.17], [5.66, 8.55, 7.34], [8.99, 5.86, 1.92], [6.38, 7.93, 3.62], [5.06, 1.16, 3.42], [7.87, 10.13, 2.47], [9.87, 9.88, 0.76], [2.14, 7.0, 6.67], [6.43, 6.43, 1.07], [5.02, 9.62, 1.81], [3.64, 6.69, 0.43], [7.54, 3.84, 2.94], [4.28, 6.36, 8.4], [7.36, 0.9, 7.53], [0.1, 9.93, 8.72], [0.17, 3.88, 7.72], [0.99, 1.04, 0.74], [2.64, 1.04, 6.41], [2.94, 9.29, 7.67], [8.16, 9.91, 5.38], [1.45, 8.14, 9.7], [2.6, 3.76, 0.25], [8.01, 6.34, 7.0], [8.08, 3.74, 7.97], [9.83, 1.11, 7.01], [3.87, 2.67, 4.88], [8.07, 5.83, 4.37], [9.44, 8.06, 3.64], [1.77, 8.92, 1.53], [4.33, 5.41, 4.88], [9.3, 7.55, 10.21], [3.13, 10.16, 4.12], [8.74, 1.98, 1.97], [9.24, 3.18, 5.45], [0.95, 6.14, 0.94], [5.04, 4.54, 10.02], [0.62, 9.23, 5.97], [3.73, 7.46, 3.04], [10.5, 4.29, 3.13], [1.2, 7.25, 3.78], [4.98, 0.57, 6.86], [2.02, 2.78, 2.77], [7.33, 1.63, 4.46], [2.85, 2.4, 8.84], [5.02, 0.75, 9.32], [2.52, 0.06, 9.72], [4.97, 3.48, 7.78], [1.74, 5.48, 8.95], [1.73, 5.0, 5.16], [10.11, 5.64, 5.64], [3.8, 1.39, 1.17], [9.52, 5.4, 9.45], [6.53, 1.28, 1.07], [10.5, 7.14, 7.86], [5.23, 8.62, 10.05], [8.22, 9.13, 7.82], [2.92, 4.42, 7.07], [10.52, 3.66, 0.51], [7.08, 6.69, 9.32], [7.93, 4.15, 0.21], [2.56, 5.41, 2.68], [10.24, 1.01, 4.24]], "Ti": [[8.9, 1.28, 5.36], [0.45, 6.65, 9.76], [9.79, 6.18, 3.85], [6.79, 2.11, 2.8], [2.76, 6.5, 4.63], [8.16, 6.11, 0.26], [3.97, 7.8, 7.18], [2.45, 1.74, 0.07], [0.95, 9.82, 0.08], [9.0, 3.79, 1.74], [1.02, 8.7, 7.57], [8.47, 0.42, 0.88], [2.45, 7.16, 1.62], [1.11, 5.42, 6.92], [5.69, 10.36, 0.11], [3.93, 2.39, 2.72], [4.53, 3.99, 5.99], [5.3, 6.86, 10.12], [9.09, 0.33, 8.4], [9.64, 3.6, 9.09], [4.12, 0.76, 5.18], [8.55, 7.42, 8.38], [7.87, 8.98, 3.78]]}}, "density": {"method": "The volume that VASP's r²SCAN+rVV10 gave after the learned potential's quench.", "known_error": "It was 4% from the measured density (root mean square) in 45 oxide glasses and dense films.", "g_per_cm3": 4.97}, "thermal_conductivity": {"method": "Calculated by the harmonic theory of Allen and Feldman, in r²SCAN+rVV10 without spin, by our plane-wave PAW DFT code. That relaxed the cell's atoms again at its volume, to 0.003 eV/Å, and found its force constants by perturbation theory, at 500 eV and Γ. They were interpolated to 4×4×4 wavevectors, with the long-ranged forces of the Born charges. A mode's diffusivity sums its couplings to the others by the heat flux, and we gave that sum's delta function a Gaussian's standard deviation of 1.2 meV, which is four spacings of the lower half of the modes. The modes have Bose–Einstein statistics, and the structure is frozen at every temperature. Anharmonicity, the long free paths of sound waves, any electrons' heat and a film's interfaces are left out.", "known_error": "It usually reads low, and it failed its check on films. For about 55 bulk oxide glasses at room temperature, it gave a median 0.8 of the measured value, and 0.65 to 1.1 for eight in ten. About a quarter of those were measured as diffusivities, which we multiplied by our own heat capacities. For 19 oxide and nitride films the median was 0.8 too, but that range was 0.5 to 1.6, and it predicted the changes between one laboratory's films no better than assuming none. In–Zn and In–Ga–Zn oxides read 0.45 to 0.75, and no oxide of Hf or Zr could be checked. Other temperatures are nearly unchecked, and the cold values can be much lower still, as Si₃N₄'s was at 100 K.", "at_300_k_w_per_m_k": 1.04, "along_x_y_and_z_at_300_k_w_per_m_k": [1.07, 1.01, 1.05], "by_temperature_w_per_m_k": {"100 K": 0.463, "150 K": 0.681, "200 K": 0.842, "250 K": 0.958, "300 K": 1.04, "400 K": 1.15, "500 K": 1.21, "600 K": 1.24}}, "dielectric_response": {"method": "Perturbation theory in r²SCAN+rVV10 by our DFT code, on a shifted 2×2×2 mesh, with the ions' part from the harmonic modes at Γ. One soft mode can dominate that part in a cell.", "known_error": "These weren't themselves checked against measurements. In 356 oxide cells both constants were a median 2% above those of a method in VASP, whose static constant erred by about 25% against measured oxides. That one was 1.6 to 1.8 times too high for five of nine films with much La or Zr, and only 0.4 to 0.6 of the four highest measured constants, those of Nb₂O₅, SrTa₂O₆, LaLuO₃ and a bismuth borate.", "electronic_dielectric_constant": 5.71, "static_dielectric_constant": 36.4, "mean_born_charges_e": {"Bi": 5.05, "Nb": 6.64, "O": -2.69, "Ti": 5.23}}, "run_times": ["r²SCAN+rVV10 relaxation, perturbation theory with a field and Allen–Feldman sums in our DFT code (100 atoms): 663 s on 16 vCPUs (AMD EPYC)."]}